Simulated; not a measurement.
{"formula": "K2PdH4", "space_group": "I4/mmm", "property": "Seebeck coefficient against doping and temperature", "of": {"carriers": "holes"}, "method": {"name": "Boltzmann equation at a constant relaxation time, on r²SCAN's bands with spin–orbit coupling", "program": "The DFT code and BoltzTraP2 26.3.1", "known_error": "In our only tests with gaps over 1 eV in r²SCAN, on three oxides and TiCoSb, whose gaps reach 2.2 eV, it fell short of all 14 measured coefficients, typically by a third."}, "notes": ["BoltzTraP2 interpolated the bands from 101 k-points that symmetry leaves distinct, and misses further points near the edges by about 1 meV.", "Each mass is that of one parabolic band with as many holes and the same conductivity or Seebeck coefficient.", "The values without an axis are for grains of all orientations side by side.", "While one sign of carrier conducts, the coefficient depends on how the relaxation time changes with energy, and not on its length. The second set of values has scattering in proportion to the density of states, which in doped crystals missed measurements by more, nearly always falling short, and sometimes had the wrong sign.", "Doping only moves the Fermi level in the static crystal's bands, which is crude at 10²¹ per cm³. Phonon drag and polarons are left out, and whether the crystal can be so doped or so heated isn't calculated.", "The remaining notes are on the crystal's structure and ground state.", "The gap in r²SCAN is typically 20 to 30% too narrow, by our tests."], "caution": "Some of these results are doubtful; see the notes after them.", "values": {"net_doping_per_cm3": [1e+18, 1e+19, 1e+20, 1e+21], "seebeck_coefficient_microvolt_per_K": {"300 K": [801, 602, 404, 209], "600 K": [840, 642, 443, 243], "900 K": [849, 650, 452, 250]}, "seebeck_coefficient_with_scattering_by_density_of_states_microvolt_per_K": {"300 K": [778, 580, 383, 197], "600 K": [878, 679, 481, 287], "900 K": [900, 702, 503, 304]}, "seebeck_coefficient_by_axis_microvolt_per_K": {"a": {"300 K": [852, 653, 455, 255], "600 K": [870, 672, 473, 271], "900 K": [870, 671, 473, 270]}, "c": {"300 K": [774, 575, 377, 180], "600 K": [812, 614, 415, 214], "900 K": [824, 626, 427, 225]}}, "conductivity_over_relaxation_time_1e18_per_ohm_m_s": {"300 K": [0.0029, 0.029, 0.29, 2.7], "600 K": [0.002, 0.02, 0.2, 1.9], "900 K": [0.0016, 0.016, 0.16, 1.6]}, "conductivity_over_relaxation_time_by_axis_1e18_per_ohm_m_s": {"a": {"300 K": [0.0015, 0.015, 0.15, 1.6], "600 K": [0.0015, 0.015, 0.15, 1.5], "900 K": [0.0013, 0.013, 0.13, 1.3]}, "c": {"300 K": [0.0057, 0.057, 0.56, 5.0], "600 K": [0.0032, 0.032, 0.32, 2.9], "900 K": [0.0022, 0.022, 0.22, 2.1]}}, "fermi_level_below_the_valence_band_top_eV": {"300 K": [-0.19, -0.13, -0.07, -0.01], "600 K": [-0.43, -0.31, -0.19, -0.06], "900 K": [-0.67, -0.49, -0.31, -0.13]}, "conductivity_mass_in_electron_masses": {"300 K": [9.6, 9.6, 9.7, 10], "600 K": [14, 14, 14, 14], "900 K": [17, 17, 17, 18]}, "seebeck_mass_in_electron_masses": {"300 K": [11, 11, 11, 10], "600 K": [7.3, 7.3, 7.3, 6.9], "900 K": [5.2, 5.2, 5.2, 4.9]}, "highest_power_factor_over_relaxation_time_1e10_W_per_m_K2_s": {"300 K": 12, "600 K": 11, "900 K": 9.7}, "doping_at_that_power_factor_per_cm3": {"300 K": 1e+21, "600 K": 1e+21, "900 K": 1e+21}, "seebeck_coefficient_at_that_power_factor_microvolt_per_K": {"300 K": 209, "600 K": 243, "900 K": 250}, "gap_of_these_bands_eV": 3.0}, "structure": {"cell": {"a": 5.833, "c": 7.614}, "sites": [["K", "4d", 0, 0.5, 0.25], ["Pd", "2a", 0, 0, 0], ["H", "8h", 0.1996, 0.1996, 0]], "relaxed_in": "r²SCAN", "starting_structure": "a calculated one from the Materials Project"}, "ground_state": {"method": "r²SCAN", "program": "dft", "energy_above_hull_meV_per_atom": 0, "magnetic_order": "none"}, "notes_on_the_results": {"notes": ["The holes are so heavy that they may hop rather than move in bands, which the calculation assumes.", "The bands have a gap of 3.00 eV, against a gap of 3.04 eV without spin–orbit coupling.", "Within 0.3 eV of their top, the valence bands have maxima at the zone-boundary point k = (0, 0, 1) (one valley). Here k is in the reciprocal axes of the conventional cell. Valleys with a barrier of under 15 meV between them count as one.", "The highest power factor is sought among the dopings of 10¹⁷ to 10²¹ per cm³ that give the coefficient the carriers' own sign, and leave the Fermi level within 0.5 eV of the gap. At 300, 600 and 900 K it is still rising at one of those limits."]}, "run_times": {"this_property": ["r²SCAN+SOC single point with band energies, 2 runs (7 atoms, 75 k-points): 8 s (bands at 40 k-points) and 8 s (bands at 90 k-points) on 16 vCPUs (AMD EPYC).", "r²SCAN+SOC single point with band energies (7 atoms, 75 k-points, bands at 7 k-points): 8 s on 4 vCPUs (AMD EPYC).", "BoltzTraP2, band interpolation and Boltzmann transport (7 atoms, 7 bands, 101 irreducible k-points): 6 s on 4 vCPUs (AMD EPYC).", "BoltzTraP2, band interpolation and search for valleys (7 atoms, 7 bands, 101 irreducible k-points): 3 s on 4 vCPUs (AMD EPYC).", "Together these used 5.4 vCPU-minutes."]}}